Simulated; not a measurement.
{"material": "amorphous Si₇₂Ge₂₁B₇ oxide", "family": "silicate glasses and oxynitrides", "design": {"base": "Si", "second": "Ge", "second_percent": 21, "third": "B", "third_percent": 7, "fourth": null, "fourth_percent": 0, "nitrogen": 0}, "nominal_atomic_percent": {"B": 2.36, "Ge": 7.08, "O": 66.27, "Si": 24.28}, "method": "One cell of this glass, which learned potentials quenched from the melt and DFT then relaxed. One cell's values scatter about the glass's. Springs kept the hot anions from pairing. So fast a quench leaves more disorder than a real glass has, and the composition may really crystallise or unmix. VASP then calculated the cells in r²SCAN+rVV10 at one k-point, without spin. A cell counts as relaxed if no force is over 0.15 eV/Å. A learned potential proposes how the ions follow a strain or a field, and directions in which it slides are pinned. That can leave one cell's modulus a fifth too high. The moduli are Voigt's averages, an upper bound. Neighbours are counted within 1.32 times the cation's usual distance to its three nearest anions, and their means are over the cations. The mean bond length averages each kind of bond's median. The formation energy is from the elements' crystals and molecules, whose runs had their own cutoff and k-meshes, with no correction. The electrons' responses are plain r²SCAN's. The spectrum is of independent electrons on a finer mesh, with the empty bands raised by HSE06's shift. Tauc's line is fitted where α is 30,000 to 100,000 per cm, and no gap is given where it ends well below the cells' lowest transitions. The index is at 633 nm, from ε∞ in a finite field, with that spectrum's dispersion.", "check_against_measurements": {"summary": "Against measurements on dense films and bulk glasses of oxides and oxynitrides, this method's mean error, and its root-mean-square error in a change, were: density 1% low and 5% (45 cases); Young's modulus 18% low and 21% (29 cases); index 1% high and 3% (34 cases); dielectric constant κ 3% low and 37% (76 cases); Tauc gap 13% low and 23% (31 cases, and 1 with no value). Over amorphous materials of all sorts, they were 1% high and 2% for 50 bond lengths, and 1% high and 13% for 53 coordination numbers. No formation energy or thermal conductivity was compared.", "properties": {"density": {"bar": "met", "least_change_taken_as_resolved": "12%"}, "Young's modulus": {"bar": "missed, with an error in a change of 21% (23% among films), against a bar of 11% and 64% for predicting no change", "least_change_taken_as_resolved": "26%"}, "refractive index": {"bar": "missed, with an error in a change of 4.1% among films, against a bar of 3.5% and 19% for predicting no change", "least_change_taken_as_resolved": "7%"}, "dielectric constant κ": {"bar": "missed, with an error in a change of 37% (45% among films), against a bar of 15% and 90% for predicting no change", "least_change_taken_as_resolved": "57%"}, "Tauc gap": {"bar": "missed, with an error in a change of 23%, against a bar of 9% and 39% for predicting no change", "least_change_taken_as_resolved": "26%"}, "mean bond length": {"bar": "missed, with an error in a change of 2.7% among films, against a bar of 2% and 22% for predicting no change", "least_change_taken_as_resolved": "4%"}, "mean coordination number": {"bar": "missed, with an error in a change of 13% (15% among films), against a bar of 10% and 69% for predicting no change", "least_change_taken_as_resolved": "17%"}}}, "atoms_in_the_cell": {"B": 2, "Ge": 7, "O": 65, "Si": 24}, "density_g_per_cm3": 2.537, "youngs_modulus_gpa": 67.812, "mean_coordination": 3.939, "mean_bond_length_angstrom": 1.637, "formation_energy_ev_per_atom": -2.699, "bulk_modulus_gpa": 39.207, "shear_modulus_gpa": 27.981, "failures": [], "structure_from_the_learned_potential": {"cubic_cell_side_angstrom": 11.388, "positions_angstrom": {"B": [[10.361, 7.749, 5.991], [1.639, 0.754, 10.839]], "Ge": [[4.539, 3.605, 11.13], [0.019, 9.323, 9.842], [0.904, 0.255, 8.172], [9.902, 6.311, 2.71], [6.841, 2.849, 1.798], [2.71, 2.711, 8.6], [9.14, 9.011, 3.761]], "O": [[2.386, 1.131, 7.81], [5.4, 2.513, 0.829], [10.947, 2.969, 1.791], [1.12, 6.441, 7.556], [7.511, 8.328, 3.712], [4.091, 3.396, 7.807], [8.336, 1.407, 6.652], [9.981, 1.032, 0.236], [10.086, 7.415, 7.29], [6.567, 10.886, 7.041], [4.279, 9.633, 6.388], [6.998, 8.808, 0.329], [5.47, 4.261, 5.666], [10.852, 0.626, 7.255], [2.341, 7.869, 5.736], [1.225, 1.448, 0.543], [9.682, 8.788, 5.415], [6.99, 0.398, 4.592], [8.631, 5.955, 3.874], [7.828, 1.526, 2.337], [3.95, 4.988, 0.63], [10.022, 2.952, 8.059], [9.903, 10.088, 10.21], [10.156, 8.05, 2.691], [4.637, 10.577, 8.827], [7.957, 5.552, 10.283], [6.368, 5.924, 8.144], [3.42, 9.011, 10.535], [11.172, 5.26, 3.221], [7.956, 3.807, 0.879], [3.891, 4.472, 3.616], [11.343, 7.063, 5.303], [4.148, 8.487, 4.013], [5.642, 1.782, 6.363], [10.985, 3.231, 10.566], [8.937, 0.861, 9.148], [6.592, 10.667, 2.179], [1.459, 4.693, 1.285], [0.943, 9.405, 11.316], [5.71, 4.226, 10.008], [9.003, 10.677, 3.294], [7.752, 11.23, 11.218], [1.201, 3.564, 8.469], [5.198, 10.766, 11.384], [0.894, 9.901, 8.393], [5.0, 7.797, 1.601], [2.844, 0.16, 10.646], [2.751, 9.021, 1.746], [9.645, 5.833, 1.036], [10.616, 5.262, 8.915], [7.112, 6.302, 1.247], [2.006, 5.233, 5.37], [3.224, 2.811, 10.285], [1.486, 3.363, 3.583], [5.684, 6.855, 10.537], [5.977, 6.127, 3.866], [4.749, 7.063, 6.262], [11.203, 7.63, 9.625], [0.663, 0.761, 9.842], [2.176, 6.963, 0.119], [7.331, 6.959, 5.964], [2.911, 6.572, 2.544], [3.262, 2.825, 5.465], [6.143, 8.514, 7.891], [6.367, 3.588, 3.291]], "Si": [[6.635, 10.364, 0.587], [9.187, 0.113, 10.558], [2.298, 8.581, 0.241], [8.204, 5.353, 0.49], [4.64, 3.032, 6.328], [9.515, 1.448, 7.764], [11.102, 6.675, 8.338], [2.631, 5.778, 1.14], [11.066, 3.726, 9.032], [11.121, 2.159, 0.397], [6.907, 0.797, 6.154], [0.545, 4.054, 2.459], [3.884, 8.27, 5.599], [7.597, 0.129, 3.123], [5.431, 4.626, 4.077], [6.172, 7.446, 0.583], [1.38, 6.597, 5.964], [3.719, 7.987, 2.553], [6.418, 5.65, 9.721], [5.39, 9.917, 7.555], [2.628, 3.991, 4.522], [7.347, 6.838, 4.346], [4.03, 10.492, 10.323], [6.164, 7.106, 7.074]]}}, "structure_relaxed_by_dft": {"cubic_cell_side_angstrom": 11.367, "positions_angstrom": {"B": [[10.331, 7.744, 5.987], [1.629, 0.757, 10.819]], "Ge": [[4.539, 3.589, 11.116], [0.002, 9.308, 9.841], [0.908, 0.242, 8.153], [9.902, 6.309, 2.693], [6.844, 2.845, 1.796], [2.709, 2.706, 8.589], [9.137, 9.006, 3.747]], "O": [[2.392, 1.125, 7.794], [5.394, 2.499, 0.844], [10.907, 2.964, 1.803], [1.109, 6.441, 7.549], [7.503, 8.324, 3.689], [4.094, 3.405, 7.808], [8.327, 1.41, 6.626], [9.951, 1.027, 0.24], [10.055, 7.415, 7.289], [6.563, 10.871, 7.036], [4.281, 9.618, 6.379], [6.99, 8.79, 0.321], [5.463, 4.272, 5.656], [10.827, 0.6, 7.239], [2.326, 7.871, 5.729], [1.212, 1.45, 0.546], [9.659, 8.79, 5.408], [6.966, 0.388, 4.584], [8.626, 5.955, 3.854], [7.828, 1.525, 2.339], [3.958, 4.986, 0.624], [10.022, 2.938, 8.037], [9.862, 10.072, 10.193], [10.155, 8.051, 2.669], [4.636, 10.561, 8.817], [7.955, 5.542, 10.25], [6.348, 5.896, 8.117], [3.395, 8.985, 10.503], [11.174, 5.265, 3.213], [7.96, 3.794, 0.868], [3.884, 4.455, 3.602], [11.307, 7.048, 5.295], [4.146, 8.47, 4.006], [5.64, 1.791, 6.355], [10.96, 3.232, 10.556], [8.908, 0.873, 9.128], [6.58, 10.643, 2.18], [1.467, 4.657, 1.28], [0.928, 9.397, 11.315], [5.722, 4.192, 9.996], [9.0, 10.674, 3.283], [7.712, 11.226, 11.192], [1.208, 3.57, 8.461], [5.165, 10.727, 0.014], [0.902, 9.866, 8.394], [4.993, 7.77, 1.593], [2.827, 0.154, 10.617], [2.749, 9.002, 1.743], [9.653, 5.824, 1.017], [10.585, 5.252, 8.9], [7.114, 6.284, 1.242], [2.008, 5.235, 5.361], [3.22, 2.788, 10.279], [1.478, 3.348, 3.587], [5.676, 6.827, 10.513], [5.962, 6.129, 3.842], [4.733, 7.046, 6.25], [11.171, 7.612, 9.63], [0.654, 0.772, 9.815], [2.156, 6.943, 0.121], [7.317, 6.947, 5.941], [2.903, 6.553, 2.543], [3.259, 2.83, 5.471], [6.138, 8.491, 7.877], [6.374, 3.593, 3.286]], "Si": [[6.613, 10.342, 0.588], [9.15, 0.123, 10.535], [2.282, 8.562, 0.242], [8.21, 5.341, 0.476], [4.641, 3.041, 6.327], [9.502, 1.441, 7.741], [11.069, 6.668, 8.336], [2.627, 5.758, 1.137], [11.047, 3.72, 9.019], [11.084, 2.16, 0.406], [6.898, 0.798, 6.143], [0.543, 4.039, 2.459], [3.873, 8.26, 5.589], [7.586, 0.13, 3.12], [5.423, 4.626, 4.063], [6.168, 7.424, 0.576], [1.369, 6.593, 5.954], [3.717, 7.968, 2.548], [6.412, 5.624, 9.694], [5.389, 9.898, 7.548], [2.622, 3.985, 4.519], [7.336, 6.833, 4.322], [4.01, 10.466, 10.304], [6.152, 7.085, 7.056]]}}, "run_times": ["melt and quench on the learned potential PET-MAD-S 1.6 (with VASP's single points, to correct its pressure), 6 runs (98 to 103 atoms): 5,920 to 9,894 s each on 4 vCPUs (AMD EPYC).", "r²SCAN+rVV10 relaxation in VASP, 6 runs (98 to 103 atoms): 536 to 1,106 s each on 16 vCPUs (AMD EPYC, Intel Xeon).", "r²SCAN response to a field in VASP, 4 runs (98 to 103 atoms): 1,626 to 3,904 s each on 16 vCPUs (AMD EPYC).", "r²SCAN response to a field in VASP (again, by damped steps, as the Born charges had missed their sum rule), 2 runs (98 atoms): 1,422 to 2,414 s each on 16 vCPUs (AMD EPYC, Intel Xeon).", "r²SCAN+rVV10 force constants in VASP, 4 runs (98 to 103 atoms): 854 to 1,570 s each on 16 vCPUs (AMD EPYC, Intel Xeon).", "r²SCAN+rVV10 elastic constants in VASP, 6 runs (98 to 103 atoms): 2,021 to 4,188 s each on 16 vCPUs (AMD EPYC).", "HSE06 levels in VASP, 4 runs (98 to 103 atoms): 205 to 400 s each on 16 vCPUs (AMD EPYC).", "r²SCAN optical spectrum in VASP, 4 runs (98 to 103 atoms): 395 to 1,436 s each on 16 vCPUs (AMD EPYC, Intel Xeon)."]}